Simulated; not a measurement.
{"formula": "TiV5C4", "space_group": "C2/m", "property": "magnetic ground state among collinear orders", "method": {"name": "r²SCAN", "program": "dft", "known_error": "On metals of V to Ni other than oxides and halides in our tests, it told rightly whether a magnet has a net moment or is an antiferromagnet in 82 of 96, made strong magnets' net moments 14% too large on average, and gave moments to 13 of 22 that have no magnetic order. Its competing phases and elements may have used one too. Put on one zero, their energies agreed within 0.13 meV per atom in nine of ten, but about one magnetic run in fifty ended in another state."}, "notes": ["The moments are spins alone, and a site's is that within a sphere whose radius is about 0.4 of its atom's shortest bond.", "A label such as V1 counts that element's sites, in the structure's order.", "Moments that are too large can reverse the polarisation's sign, as they do in iron.", "In our tests r²SCAN made most magnetic metals' net moments too large, a few by over half. A weak moment can be several times too large, and even a large one may not be real."], "caution": "Some of these results are doubtful; see the notes after them.", "values": {"magnetic_order": "ferromagnetic", "kind_of_order_is_decided_in_this_method": false, "net_moment_μB_per_formula_unit": 0.39, "magnetisation_T": 0.043, "site_moments_μB": {"V1": 0.1, "V2": 0.09}, "spin_polarisation_at_fermi_level_percent": -8}, "structure": {"cell": {"a": 12.668, "b": 2.927, "c": 5.9, "beta": 106.3}, "sites": [["Ti", "2a", 0, 0, 0], ["V", "2c", 0, 0, 0.5], ["V", "4i", 0.3275, 0, 0.6727], ["V", "4i", 0.3371, 0, 0.1484], ["C", "4i", 0.1727, 0, 0.0942], ["C", "4i", 0.4925, 0, 0.7345]], "relaxed_in": "r²SCAN", "starting_structure": "a calculated one from the Alexandria database"}, "ground_state": {"method": "r²SCAN", "program": "dft", "energy_above_hull_meV_per_atom": 80}, "notes_on_the_results": {"notes": ["The polarisation is averaged over about 0.1 eV, and is negative since it favours the minority spin.", "The magnetic order is undecided, since the lowest states are too close to rank with confidence. One of them has no moments, and the values are for another. DFT often gives a metal weak moments that the real one lacks, so this one's may not be real.", "This is the lowest state found from seven collinear starts. With the two compared states relaxed and with the full k-points, the best other state, which has no moments, lies 0.8 meV per magnetic atom higher. The atoms that count as magnetic here are 3/5 of the V."]}}